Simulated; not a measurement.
{"formula": "MoSeI", "space_group": "F-43m", "property": "spin–orbit splittings at the band edges", "method": {"name": "r²SCAN with spin–orbit coupling", "program": "dft", "known_error": "In our tests on 11 semiconductors with no atom heavier than tellurium, r²SCAN's split-off energies were typically 5% under the measured ones (in Carrier and Wei, arXiv:cond-mat/0403409), while its gaps are usually too narrow, and its spin splittings have had only one test against measurement (Sakano et al., arXiv:1205.3005)."}, "notes": ["The bands, and so the gap, were made self-consistent with spin–orbit coupling, with no atom moved.", "Coordinates of k are in the reciprocal axes of the conventional cell.", "The remaining notes are on the crystal's structure and ground state.", "The gap in r²SCAN is typically 20 to 30% too narrow, by our tests."], "values": {"r²SCAN_gap_without_the_coupling_eV": 1.11, "r²SCAN_gap_with_the_coupling_eV": 1.06, "valence_top_at": "near k = (0.21, 0.04, 0.04)", "conduction_bottom_at": "X", "valence_split_off_energy_eV": 0.027, "valence_spin_splitting_meV": 5, "conduction_spin_splitting_meV": 0, "conduction_spin_splitting_coefficient_α_eV_Å": "under 0.05"}, "structure": {"cell": {"a": 10.616}, "sites": [["Mo", "16e", 0.0945, 0.0945, 0.0945], ["Se", "16e", 0.8678, 0.8678, 0.8678], ["I", "16e", 0.3724, 0.3724, 0.3724]], "relaxed_in": "r²SCAN", "starting_structure": "a calculated one from the Open Quantum Materials Database"}, "ground_state": {"method": "r²SCAN", "program": "dft", "energy_above_hull_meV_per_atom": 19, "magnetic_order": "none"}, "notes_on_the_results": {"notes": ["Without the coupling, the valence edge at Γ is a threefold level. With it, the edge there is fourfold, counting spins, and a twofold level lies 27 meV lower, which is the split-off energy.", "Without the coupling, the conduction edge isn't a threefold level that lies clear of the other bands, so it gets no split-off energy.", "Spins at the valence edge: the band's two branches lie 5.1 meV apart. The edge lies 0.128 Å⁻¹ from Γ, where time reversal makes them meet, and 16 meV higher than the band there. That is more than the splitting, so the edge has been moved by something else, and no linear coefficient describes it.", "Spins at the conduction edge: the band's two branches lie within 1 meV of each other. Near X they have no splitting that is linear in k, or one with a coefficient under 0.05 eV Å. The fit gives about 0.039, which is too small to be resolved here."]}, "run_times": {"this_property": ["r²SCAN+SOC single point with band energies (12 atoms, 3×3×3 k-mesh, with a search for the band edges over many further k-points): 35 s on 16 vCPUs (Intel Xeon)."]}}